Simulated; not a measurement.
{"property": "XPS core-level shifts at a defect", "host": "zinc-blende GaP", "formula": "GaP", "space_group": "F-43m", "defect": "Zn on a site of Ga next to an interstitial H", "symbol": "Zn_Ga–H_i(0)", "charge": 0, "series": ["Core-level shifts of Zn in zinc-blende GaP", "Core-level shifts of the host's atoms around a guest on a site of Ga next to an interstitial H in zinc-blende GaP"], "method": "Every value is calculated by DFT, and not measured, in the plane-wave PAW program VASP 6.6.1. The cell has 216 sites, on a lattice from r²SCAN in our DFT code, with one mean-value k-point, a cutoff of 410 eV, a finer grid for the density than usual and the PAW files Ga_GW, H, P_GW and Zn. The start is the lowest state of this charge in an earlier search of many sites, shapes and spins, in r²SCAN and HSE06. Its relaxation is in the meta-GGA r²SCAN, as a closed shell. That state's bonds, charges and core levels are used to choose at most three atoms, within 5.5 Å of the defect. On that structure, r²SCAN, the screened hybrid HSE06 and the GGA PBEsol give each one's binding energy as the difference of two total energies (ΔSCF), without and with a whole core hole. Its electron leaves the cell, the valence electrons relax, and the atoms and the other core electrons are held. The hole has no spin, and there is no spin–orbit coupling. Such an energy holds a constant of the PAW file, so only its shift is given, from a reference in the same supercell. Our own code aligns each cell with the perfect one by its far atoms' core levels, and takes out the potential of a charged defect's images, as Kumagai and Oba's point charges (Phys. Rev. B 89, 195205) in the crystal's calculated static permittivity. Bader charges are from critic2, with the smooth valence density summed in the whole density's basins, so they can differ from all-electron ones. The warm-ups start from neutral atoms' density, which in a charged cell draws a harmless warning from VASP's mixer (BRMIX).", "definitions": "A positive shift is to a higher binding energy. It's that between two peaks of one sample, with one Fermi level, in the limit of few defects. A defect that moves the Fermi level also moves all the peaks together, which isn't counted. A charged defect's own potential is counted, with no screening by free carriers or by a nearby defect of the other sign. The initial-state part is from the Kohn–Sham core level in the ground state, and the screening part is the rest, which is negative where the electrons screen the hole better than at the reference. The final state is the one that an SCF with a closed shell reached, and there are no satellites, widths or intensities. Few atoms lie beside a dilute defect, so a shift doesn't show that its peak could be seen. A small v is a vacancy.", "lab_check": "This method missed its lab check, whose mark was a mean miss of 25%. On 36 shifts of a host's atom with one or two known bonds changed, r²SCAN's mean miss was 0.63 eV, or 56% of the measured shifts' mean size (59% in HSE06 and 52% in PBEsol). Of the 34 that were measured at 0.3 eV or more, it gave 33 the right sign and 1 almost no shift, but it gave the smaller shift of Si–H in silicon the wrong sign. All are lines of O, C, Si, Ge or As, so no metal's line was checked, and none was measured at a lone defect in a bulk crystal. They are of the same bond at a surface, at an interface or in a film, where its strain, screening and charge differ. Our shift was too large in 13 of the 14 where our defect was charged (mostly O–H), and too small in 15 of the 22 where it was neutral. On 6 shifts between two forms of a guest, mostly in heavily doped or implanted samples, r²SCAN's mean miss was 2.55 eV (89%), with every sign right. Most of that miss is from two shifts in SiO₂ between forms of opposite charge, which it made about 2.5 times too large.", "known_error": "In our tests in r²SCAN, a cell about twice as large moved 35 shifts at 16 charged defects by a mean 0.02 eV (1.5% of their mean size) and at most 0.08, and 12 shifts at 6 neutral ones by a mean 0.04 eV (6%) and at most 0.15, at a deep defect in silicon. A cutoff of 600 eV with harder PAW files for the light elements moved 20 shifts by a mean 0.01 eV (0.7%). Like atoms' core levels in the perfect cells differ by up to 0.04 eV, and mostly by under 0.01, so a shift of under 0.1 eV means little. Searching 61 defects again, with three times the random moves, found a lower state at 7 of their 183 stable charges (4%).", "notes": ["H has no core level.", "With one k-point, atoms that should be alike beside a deep defect in silicon can differ in their places and shifts, and the most shifted of them is the one given. This host has shown the same error.", "In our tests on a few gas molecules, the frozen core of this PAW file for P made P 2p shifts about 8% larger than all-electron ΔSCF's in PySCF."], "lines": [{"line": "Zn 2p", "atom": "Zn1", "which": "the defect's own Zn", "neighbours_in_r²SCAN": "1 H at 1.89 Å and 3 P at 2.29 Å", "Bader_charge_in_r²SCAN_e": 0.62, "against": "the line of Zn_Ga(-1) in the same crystal", "shift_eV": {"r²SCAN": 0.96, "HSE06": 0.97, "PBEsol": 0.87}, "agreement_between_methods": "The three methods agree on the sign. They span 0.10 eV, or 11% of their mean size.", "parts_in_r²SCAN_eV": {"initial_state": 0.89, "screening": 0.07}, "alignment_and_images_included_in_r²SCAN_eV": 0.22, "reference_sites_in_r²SCAN": [{"neighbours": "4 P at 2.35 Å", "Bader_charge_e": 0.63}]}, {"line": "P 2p", "atom": "P3", "which": "a P that is bonded to H, and is on or near a site of its own, 1.4 Å from the nearest part of the defect", "neighbours_in_r²SCAN": "1 H at 1.41 Å and 3 Ga at 2.36 Å", "Bader_charge_in_r²SCAN_e": -0.07, "against": "the line of P in the perfect crystal", "shift_eV": {"r²SCAN": 0.64, "HSE06": 0.66, "PBEsol": 0.53}, "agreement_between_methods": "The three methods agree on the sign. They span 0.13 eV, or 21% of their mean size.", "parts_in_r²SCAN_eV": {"initial_state": 0.45, "screening": 0.19}, "alignment_and_images_included_in_r²SCAN_eV": -0.01, "reference_sites_in_r²SCAN": [{"neighbours": "4 Ga at 2.36 Å", "Bader_charge_e": -0.8}]}, {"line": "P 2p", "atom": "P4", "which": "of the P at and around the defect, the one with the largest negative initial-state shift, which is on or near a site of its own, 2.3 Å from the nearest part of the defect", "neighbours_in_r²SCAN": "1 Zn at 2.29 Å and 3 Ga at 2.34 to 2.35 Å", "Bader_charge_in_r²SCAN_e": -0.81, "against": "the line of P in the perfect crystal", "shift_eV": {"r²SCAN": -0.21, "HSE06": -0.23, "PBEsol": -0.18}, "agreement_between_methods": "The three methods agree on the sign. They span 0.05 eV, or 24% of their mean size.", "parts_in_r²SCAN_eV": {"initial_state": -0.25, "screening": 0.04}, "alignment_and_images_included_in_r²SCAN_eV": -0.01, "reference_sites_in_r²SCAN": [{"neighbours": "4 Ga at 2.36 Å", "Bader_charge_e": -0.8}]}], "structure_in_r²SCAN": {"shape": "One Zn lies 0.60 Å from a 4-fold site of Ga, with 1 H at 1.89 Å and 3 P at 2.29 Å. One H lies between the sites, with 1 P at 1.41 Å. Those two atoms are 1.89 Å apart.", "largest_force_eV_per_Å": 0.02, "triplet_above_the_closed_shell_at_this_structure_and_k_point_eV": 2.14, "nearest_and_most_shifted_atoms": {"columns": "atom, x, y and z (Å from the defect's middle), Bader charge (e), and initial-state shift (eV; Ga 2p, P 2p and Zn 2p) from its own site in the perfect crystal, or for one of the defect's own atoms from its reference. The initial-state shifts of Ga are rough here, with the d shell frozen, which has moved them by up to 0.6 eV, or more than their size", "rows": ["Zn1 0.551 0.547 -0.537 +0.62 +0.89", "H2 -0.551 -0.547 0.538 -0.50 –", "P3 -1.358 -1.357 1.363 -0.07 +0.45", "P4 1.605 1.607 1.195 -0.81 -0.25", "P5 1.605 -1.186 -1.598 -0.81 -0.24", "P6 -1.185 1.603 -1.595 -0.81 -0.24", "Ga7 -2.598 -2.595 -0.225 +0.80 +0.06", "Ga8 -2.595 0.235 2.598 +0.80 +0.06", "Ga9 0.233 -2.595 2.598 +0.80 +0.06", "Ga10 2.955 2.957 -0.175 +0.79 -0.07", "Ga11 2.954 0.182 -2.951 +0.79 -0.07", "Ga12 0.180 2.955 -2.948 +0.79 -0.07", "Ga13 2.940 0.212 2.522 +0.80 -0.04", "Ga14 2.941 -2.518 -0.206 +0.80 -0.04", "Ga15 0.210 2.942 2.524 +0.80 -0.04", "Ga16 0.211 -2.516 -2.933 +0.80 -0.04"]}, "references": {"Zn_Ga(-1)": "One Zn lies on a 4-fold site of Ga, with 4 P at 2.35 Å."}, "primitive_cell_Å": ["2.7260 -2.7260 0.0000", "-2.7260 0.0000 -2.7260", "2.7260 2.7260 0.0000"], "supercell_matrix": [[-3, -6, -3], [-3, 0, 3], [-3, 0, -3]], "nearest_image_Å": 16.4}, "run_times": ["r²SCAN relaxation in VASP, with core levels and a triplet's single point, 2 runs (216 to 217 atoms): 812 to 1,338 s each on 16 vCPUs (AMD EPYC).", "r²SCAN relaxation of the perfect cell in VASP, with core levels (216 atoms): 505 s on 16 vCPUs (AMD EPYC).", "r²SCAN single point in VASP, and its Bader charges in critic2, 3 runs (216 to 217 atoms): 823 to 1,009 s each on 16 vCPUs (AMD EPYC, Intel Xeon).", "r²SCAN single points without a core hole and with each, in VASP, from a semilocal warm-up, 3 runs (216 to 217 atoms): 890 to 2,789 s each on 16 vCPUs (AMD EPYC, Intel Xeon).", "HSE06 single point without a core hole, in VASP, from a semilocal warm-up, 3 runs (216 to 217 atoms): 1,393 to 2,144 s each on 16 vCPUs (AMD EPYC, Intel Xeon).", "HSE06 single point with a core hole, in VASP, from a semilocal warm-up, 5 runs (216 to 217 atoms): 1,642 to 2,580 s each on 16 vCPUs (AMD EPYC).", "PBEsol single points without a core hole and with each, in VASP, from a semilocal warm-up, 3 runs (216 to 217 atoms): 453 to 1,443 s each on 16 vCPUs (AMD EPYC).", "PBEsol single point without a core hole, in VASP, from a semilocal warm-up (216 atoms): 176 s on 16 vCPUs (Intel Xeon)."]}